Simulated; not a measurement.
{"formula": "KGaH2", "space_group": "Cmcm", "property": "pair of antisites", "of": {"defect": "Ga and K on each other's sites", "charge": 0}, "method": {"name": "r²SCAN supercell, relaxed in a fixed cell", "program": "dft", "known_error": "It wasn't checked against measurement; in our tests larger cells changed it by up to 0.52 eV, and may change it by more where the two atoms aren't neighbours or leave their sites."}, "notes": ["Only the neutral defect was calculated, though in a crystal with a gap a charged one may cost less.", "The remaining notes are on the crystal's structure and ground state.", "The gap in r²SCAN is typically 20 to 30% too narrow, by our tests."], "caution": "Some of these results are doubtful; see the notes after them.", "values": {"energy_to_exchange_two_nearby_atoms_eV": null}, "structure": {"cell": {"a": 5.39, "b": 11.803, "c": 4.522}, "sites": [["K", "4c", 0, 0.1478, 0.25], ["Ga", "4c", 0, 0.4511, 0.25], ["H", "8g", 0.2291, 0.3599, 0.25]], "relaxed_in": "r²SCAN", "starting_structure": "a calculated one from the Materials Cloud three-dimensional crystals database, as copied in the data set Massive Atomic Diversity"}, "ground_state": {"method": "r²SCAN", "program": "dft", "energy_above_hull_meV_per_atom": 0, "magnetic_order": "none"}, "notes_on_the_results": {"notes": ["Its energy isn't settled. One K lies 6.5 Å away, about as far as the supercell reaches, yet its bond to one H, which is 4.3 Å from the defect, goes from 2.79 to 3.27 Å. So the distortion may be that of the defect and its copies together, and a lone one's may differ. In a supercell of 64 atoms that repeats every 10.5 Å, the calculation gave 4.19 eV for the exchange of Ga–K (3.56 Å). A lone swap's energy in this crystal may be very different, so nothing here counts as a value. A learned potential (PET-OMat) gave DFT its first guess."]}, "run_times": {"this_property": ["The learned potential PET-OMat, relaxations of a supercell with an antisite pair (64 atoms, 3 defect positions): 1.9 min on 16 vCPUs (Intel Xeon).", "r²SCAN relaxation in a fixed cell, 7 runs (64 atoms, 6 k-points): from 26 s (5 steps) to 59 s (17 steps) on 16 vCPUs (Intel Xeon), summing to 4.7 min.", "r²SCAN single point, 13 runs (64 atoms): from 13 s to 59 s (both of those: 6 k-points, spin-polarised) on 16 vCPUs, summing to 7.5 min.", "r²SCAN single point, 2 runs (8 atoms): 11 s (48 k-points) and 13 s (128 k-points) on 4 vCPUs (Intel Xeon).", "Together these used 3.8 vCPU-hours.", "Its runs, timed or not, include those on the perfect crystal."]}}